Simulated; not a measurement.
{"formula": "CaSn2N2", "space_group": "R-3m", "property": "Bader charges", "method": {"name": "r²SCAN+rVV10, with Bader's analysis of the density", "program": "our DFT code", "known_error": "In our tests on over 100 crystals, our DFT code's and VASP's mean charges of an element differed by 0.01 e in the median, and by about 0.3 e at most, in perchlorates, where our DFT code's match a calculation with all the electrons."}, "notes": ["A Bader charge is not an oxidation state: in a salt it's usually smaller, and in an alloy it also counts how the atoms share the space.", "Our own script averages the atoms' charges, and gives any maximum of the density on a bond between two like atoms of a non-metal or metalloid to those atoms.", "The values leave out spin–orbit coupling.", "The remaining notes are on the crystal's structure and ground state.", "The gap in r²SCAN+rVV10 is typically 20 to 30% too narrow, by our tests."], "values": {"mean_charges_e": {"Ca": 1.45, "Sn": 0.99, "N": -1.71}, "mean_basin_volumes_Å3": {"Ca": 11.5, "Sn": 25.0, "N": 14.9}}, "structure": {"cell": {"a": 3.344, "c": 28.279}, "sites": [["Ca", "3a", 0, 0, 0], ["Sn", "6c", 0, 0, 0.2356], ["N", "6c", 0, 0, 0.3873]], "relaxed_in": "r²SCAN+rVV10", "starting_structure": "a calculated one from the Alexandria database"}, "ground_state": {"method": "r²SCAN+rVV10", "program": "our DFT code", "energy_above_hull_meV_per_atom": 98, "magnetic_order": "none"}, "run_times": {"this_property": ["Our DFT code, r²SCAN+rVV10 single point with Bader charges (5 atoms, 432 k-points): 10 s on 4 vCPUs (AMD EPYC)."]}}